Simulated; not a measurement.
{"material": "amorphous Ti₀.₈La₀.₂O₁.₁₆N₀.₅ on 4H-SiC", "family": "amorphous insulators on GaN and silicon carbide", "design": {"channel": "4H-SiC", "host": "Ti", "guest": "La", "share": 0.2, "nitrogen": 0.3}, "what": "one periodic stack of amorphous Ti₀.₈La₀.₂O₁.₁₆N₀.₅ and 4H-SiC(0001), with two interfaces", "formula": "La7Ti29C120H24N21O49Si120", "method": "Quenched from the melt with the learned potential PET-MAD, and partly relaxed in r²SCAN with the channel's inner planes held. The barriers use this stack's line-up, HSE06 edges for the channel, and dielectric-dependent PBE0 edges for the vibrating glass. The channel is two mirrored halves, whose backs are capped with hydrogen and face each other across a gap.", "check_against_measurements": {"summary": "Barriers for holes were compared with 18 photoemission values from three groups, mostly of simple oxides on GaN. A change of insulator within one group's values was 0.63 eV off, against 1.03 eV for predicting no change, but among the metal oxides alone it was hardly better than predicting no change. Barriers for electrons failed the same check (1.6 eV off, no better than no change), and oxynitrides, the interface's own dipole and the other properties are unchecked.", "properties": {"barrier for holes": {"bar": "missed, with an error in a change of 0.63 eV, where 0.5 was allowed and predicting no change gives 1.03", "least_change_taken_as_resolved": "0.65 eV"}}, "failed": {"barrier for electrons": "an error in a change of 1.63 eV, against a bar of 0.50 and 1.60 for predicting no change"}}, "known_limit": "Against 12 measured cases on GaN and SiC, ten of this method's conduction edges were within about 0.8 eV, as often high as low. MgO's was about 3 eV too low, and that of an oxide of Al and Ti 1.5 eV too high. So a change in the barrier for electrons between insulators was no better than predicting none.", "caveats": ["By our own rule, a cell is partly crystallised if its cations' strongest Bragg peak is over half a perfect crystal's. Glassy ones have 0.15 to 0.4 of it, and some lie between.", "The hybrid's gaps of these glasses can miss those of real films by about 2 eV either way. Silica's is 9.9 eV against a measured 8.9 (Afanas'ev and Stesmans, 2000), and MgO's barriers on GaN are 2.3 eV for holes and 0.1 for electrons, against a measured 1.2 and 2.8 (Supardan and colleagues, 2019)."], "quench_ps": 13.8, "partly_crystallised": false, "strongest_bragg_peak_of_the_cations": 0.246, "barriers_ev": {"electrons": -0.907, "holes": 1.151}, "r2scan_gap_at_one_k_point_ev": 1.2, "largest_force_left_ev_angstrom": 0.062, "structure_from_learned_potential": {"lattice_angstrom": [[9.228, 5.328, 0.0], [-9.228, 5.328, 0.0], [0.0, 0.0, 43.219]], "sites_fractional": [["Si", 0.0031, 0.5021, 0.6338], ["Si", 0.1697, 0.8372, 0.6332], ["Si", 0.0046, 0.0063, 0.6345], ["Si", 0.1705, 0.3378, 0.6347], ["Si", 0.3391, 0.6695, 0.6341], ["Si", 0.3407, 0.1711, 0.6349], ["Si", 0.5024, 0.5014, 0.6343], ["Si", 0.6697, 0.8382, 0.6328], ["Si", 0.5008, 0.0015, 0.6342], ["Si", 0.6701, 0.3381, 0.634], ["Si", 0.836, 0.6702, 0.6345], ["Si", 0.8367, 0.1711, 0.6331], ["C", 0.1703, 0.6695, 0.6203], ["C", 0.3358, 0.0038, 0.6191], ["C", 0.1724, 0.1714, 0.6207], ["C", 0.3354, 0.5021, 0.6194], ["C", 0.5025, 0.8361, 0.6189], ["C", 0.5025, 0.3358, 0.6189], ["C", 0.6692, 0.6698, 0.6199], ["C", 0.8373, 0.004, 0.6192], ["C", 0.6688, 0.1688, 0.62], ["C", 0.8382, 0.5047, 0.6197], ["C", 0.0024, 0.8374, 0.62], ["C", 0.0038, 0.3363, 0.6191], ["Si", 0.1673, 0.667, 0.5761], ["Si", 0.3339, 0.0011, 0.5758], ["Si", 0.168, 0.1677, 0.5764], ["Si", 0.3334, 0.5, 0.576], ["Si", 0.5002, 0.8336, 0.5756], ["Si", 0.4999, 0.3333, 0.5759], ["Si", 0.6669, 0.6668, 0.576], ["Si", 0.834, 0.0007, 0.5757], ["Si", 0.6667, 0.1669, 0.5761], ["Si", 0.8341, 0.5008, 0.576], ["Si", 0.0002, 0.8341, 0.5761], ["Si", 0.0008, 0.3339, 0.5757], ["C", 0.1667, 0.5, 0.5614], ["C", 0.3333, 0.8333, 0.5614], ["C", 0.1667, 1.0, 0.5614], ["C", 0.3333, 0.3333, 0.5614], ["C", 0.5, 0.6667, 0.5614], ["C", 0.5, 0.1667, 0.5614], ["C", 0.6667, 0.5, 0.5614], ["C", 0.8333, 0.8333, 0.5614], ["C", 0.6667, 1.0, 0.5614], ["C", 0.8333, 0.3333, 0.5614], ["C", 0.0, 0.6667, 0.5614], ["C", 0.0, 0.1667, 0.5614], ["Si", 0.1667, 0.5, 0.5176], ["Si", 0.3333, 0.8333, 0.5176], ["Si", 0.1667, 1.0, 0.5176], ["Si", 0.3333, 0.3333, 0.5176], ["Si", 0.5, 0.6667, 0.5176], ["Si", 0.5, 0.1667, 0.5176], ["Si", 0.6667, 0.5, 0.5176], ["Si", 0.8333, 0.8333, 0.5176], ["Si", 0.6667, 1.0, 0.5176], ["Si", 0.8333, 0.3333, 0.5176], ["Si", 0.0, 0.6667, 0.5176], ["Si", 0.0, 0.1667, 0.5176], ["C", 0.1667, 0.6667, 0.503], ["C", 0.3333, 0.0, 0.503], ["C", 0.1667, 0.1667, 0.503], ["C", 0.3333, 0.5, 0.503], ["C", 0.5, 0.8333, 0.503], ["C", 0.5, 0.3333, 0.503], ["C", 0.6667, 0.6667, 0.503], ["C", 0.8333, 0.0, 0.503], ["C", 0.6667, 0.1667, 0.503], ["C", 0.8333, 0.5, 0.503], ["C", 0.0, 0.8333, 0.503], ["C", 0.0, 0.3333, 0.503], ["Si", 0.1667, 0.6667, 0.4593], ["Si", 0.3333, 0.0, 0.4593], ["Si", 0.1667, 0.1667, 0.4593], ["Si", 0.3333, 0.5, 0.4593], ["Si", 0.5, 0.8333, 0.4593], ["Si", 0.5, 0.3333, 0.4593], ["Si", 0.6667, 0.6667, 0.4593], ["Si", 0.8333, 0.0, 0.4593], ["Si", 0.6667, 0.1667, 0.4593], ["Si", 0.8333, 0.5, 0.4593], ["Si", 0.0, 0.8333, 0.4593], ["Si", 0.0, 0.3333, 0.4593], ["C", 1.0, 0.5, 0.4449], ["C", 0.1667, 0.8333, 0.4449], ["C", 0.0, 0.0, 0.4449], ["C", 0.1667, 0.3333, 0.4449], ["C", 0.3333, 0.6667, 0.4449], ["C", 0.3333, 0.1667, 0.4449], ["C", 0.5, 0.5, 0.4449], ["C", 0.6667, 0.8333, 0.4449], ["C", 0.5, 1.0, 0.4449], ["C", 0.6667, 0.3333, 0.4449], ["C", 0.8333, 0.6667, 0.4449], ["C", 0.8333, 0.1667, 0.4449], ["Si", 1.0, 0.5, 0.401], ["Si", 0.1667, 0.8333, 0.401], ["Si", 0.0, 0.0, 0.401], ["Si", 0.1667, 0.3333, 0.401], ["Si", 0.3333, 0.6667, 0.401], ["Si", 0.3333, 0.1667, 0.401], ["Si", 0.5, 0.5, 0.401], ["Si", 0.6667, 0.8333, 0.401], ["Si", 0.5, 1.0, 0.401], ["Si", 0.6667, 0.3333, 0.401], ["Si", 0.8333, 0.6667, 0.401], ["Si", 0.8333, 0.1667, 0.401], ["C", 0.1667, 0.6667, 0.3865], ["C", 0.3333, 0.0, 0.3865], ["C", 0.1667, 0.1667, 0.3865], ["C", 0.3333, 0.5, 0.3865], ["C", 0.5, 0.8333, 0.3865], ["C", 0.5, 0.3333, 0.3865], ["C", 0.6667, 0.6667, 0.3865], ["C", 0.8333, 0.0, 0.3865], ["C", 0.6667, 0.1667, 0.3865], ["C", 0.8333, 0.5, 0.3865], ["C", 0.0, 0.8333, 0.3865], ["C", 0.0, 0.3333, 0.3865], ["H", 0.1667, 0.6667, 0.3617], ["H", 0.3333, 0.0, 0.3617], ["H", 0.1667, 0.1667, 0.3617], ["H", 0.3333, 0.5, 0.3617], ["H", 0.5, 0.8333, 0.3617], ["H", 0.5, 0.3333, 0.3617], ["H", 0.6667, 0.6667, 0.3617], ["H", 0.8333, 0.0, 0.3617], ["H", 0.6667, 0.1667, 0.3617], ["H", 0.8333, 0.5, 0.3617], ["H", 0.0, 0.8333, 0.3617], ["H", 0.0, 0.3333, 0.3617], ["Si", 0.9962, 0.4994, 0.9996], ["Si", 0.1631, 0.8312, 0.0011], ["Si", 0.9962, 0.0053, 0.9989], ["Si", 0.168, 0.3384, 0.9998], ["Si", 0.3325, 0.6715, 0.0004], ["Si", 0.3234, 0.1613, 0.9999], ["Si", 0.497, 0.5029, 0.9995], ["Si", 0.6634, 0.8342, 0.9984], ["Si", 0.4981, 0.0016, 0.9987], ["Si", 0.6683, 0.3384, 0.0001], ["Si", 0.831, 0.6698, 0.9994], ["Si", 0.8291, 0.1659, 0.9987], ["C", 0.1637, 0.6652, 0.015], ["C", 0.3311, 0.999, 0.0144], ["C", 0.1633, 0.1696, 0.0147], ["C", 0.3334, 0.5044, 0.0146], ["C", 0.4995, 0.8367, 0.0141], ["C", 0.4958, 0.3332, 0.013], ["C", 0.6642, 0.6679, 0.0138], ["C", 0.8284, 0.9997, 0.014], ["C", 0.6638, 0.1687, 0.0137], ["C", 0.833, 0.5042, 0.0147], ["C", 0.9976, 0.8366, 0.0138], ["C", 0.9978, 0.3334, 0.0138], ["Si", 0.1661, 0.6661, 0.0584], ["Si", 0.3333, 0.9998, 0.0581], ["Si", 0.1658, 0.1671, 0.0581], ["Si", 0.3335, 0.5008, 0.0583], ["Si", 0.5003, 0.8342, 0.0579], ["Si", 0.4992, 0.3333, 0.0576], ["Si", 0.6663, 0.667, 0.0579], ["Si", 0.8323, 0.9998, 0.0577], ["Si", 0.6661, 0.1668, 0.0578], ["Si", 0.8335, 0.501, 0.0582], ["Si", 0.9993, 0.8339, 0.0579], ["Si", 0.9996, 0.3331, 0.0578], ["C", 0.1667, 0.5, 0.0727], ["C", 0.3333, 0.8333, 0.0727], ["C", 0.1667, 1.0, 0.0727], ["C", 0.3333, 0.3333, 0.0727], ["C", 0.5, 0.6667, 0.0727], ["C", 0.5, 0.1667, 0.0727], ["C", 0.6667, 0.5, 0.0727], ["C", 0.8333, 0.8333, 0.0727], ["C", 0.6667, 1.0, 0.0727], ["C", 0.8333, 0.3333, 0.0727], ["C", 0.0, 0.6667, 0.0727], ["C", 0.0, 0.1667, 0.0727], ["Si", 0.1667, 0.5, 0.1165], ["Si", 0.3333, 0.8333, 0.1165], ["Si", 0.1667, 1.0, 0.1165], ["Si", 0.3333, 0.3333, 0.1165], ["Si", 0.5, 0.6667, 0.1165], ["Si", 0.5, 0.1667, 0.1165], ["Si", 0.6667, 0.5, 0.1165], ["Si", 0.8333, 0.8333, 0.1165], ["Si", 0.6667, 1.0, 0.1165], ["Si", 0.8333, 0.3333, 0.1165], ["Si", 0.0, 0.6667, 0.1165], ["Si", 0.0, 0.1667, 0.1165], ["C", 0.1667, 0.6667, 0.1311], ["C", 0.3333, 0.0, 0.1311], ["C", 0.1667, 0.1667, 0.1311], ["C", 0.3333, 0.5, 0.1311], ["C", 0.5, 0.8333, 0.1311], ["C", 0.5, 0.3333, 0.1311], ["C", 0.6667, 0.6667, 0.1311], ["C", 0.8333, 0.0, 0.1311], ["C", 0.6667, 0.1667, 0.1311], ["C", 0.8333, 0.5, 0.1311], ["C", 0.0, 0.8333, 0.1311], ["C", 0.0, 0.3333, 0.1311], ["Si", 0.1667, 0.6667, 0.1748], ["Si", 0.3333, 0.0, 0.1748], ["Si", 0.1667, 0.1667, 0.1748], ["Si", 0.3333, 0.5, 0.1748], ["Si", 0.5, 0.8333, 0.1748], ["Si", 0.5, 0.3333, 0.1748], ["Si", 0.6667, 0.6667, 0.1748], ["Si", 0.8333, 0.0, 0.1748], ["Si", 0.6667, 0.1667, 0.1748], ["Si", 0.8333, 0.5, 0.1748], ["Si", 0.0, 0.8333, 0.1748], ["Si", 0.0, 0.3333, 0.1748], ["C", 1.0, 0.5, 0.1892], ["C", 0.1667, 0.8333, 0.1892], ["C", 0.0, 0.0, 0.1892], ["C", 0.1667, 0.3333, 0.1892], ["C", 0.3333, 0.6667, 0.1892], ["C", 0.3333, 0.1667, 0.1892], ["C", 0.5, 0.5, 0.1892], ["C", 0.6667, 0.8333, 0.1892], ["C", 0.5, 1.0, 0.1892], ["C", 0.6667, 0.3333, 0.1892], ["C", 0.8333, 0.6667, 0.1892], ["C", 0.8333, 0.1667, 0.1892], ["Si", 1.0, 0.5, 0.233], ["Si", 0.1667, 0.8333, 0.233], ["Si", 0.0, 0.0, 0.233], ["Si", 0.1667, 0.3333, 0.233], ["Si", 0.3333, 0.6667, 0.233], ["Si", 0.3333, 0.1667, 0.233], ["Si", 0.5, 0.5, 0.233], ["Si", 0.6667, 0.8333, 0.233], ["Si", 0.5, 1.0, 0.233], ["Si", 0.6667, 0.3333, 0.233], ["Si", 0.8333, 0.6667, 0.233], ["Si", 0.8333, 0.1667, 0.233], ["C", 0.1667, 0.6667, 0.2476], ["C", 0.3333, 0.0, 0.2476], ["C", 0.1667, 0.1667, 0.2476], ["C", 0.3333, 0.5, 0.2476], ["C", 0.5, 0.8333, 0.2476], ["C", 0.5, 0.3333, 0.2476], ["C", 0.6667, 0.6667, 0.2476], ["C", 0.8333, 0.0, 0.2476], ["C", 0.6667, 0.1667, 0.2476], ["C", 0.8333, 0.5, 0.2476], ["C", 0.0, 0.8333, 0.2476], ["C", 0.0, 0.3333, 0.2476], ["H", 0.1667, 0.6667, 0.2724], ["H", 0.3333, 0.0, 0.2724], ["H", 0.1667, 0.1667, 0.2724], ["H", 0.3333, 0.5, 0.2724], ["H", 0.5, 0.8333, 0.2724], ["H", 0.5, 0.3333, 0.2724], ["H", 0.6667, 0.6667, 0.2724], ["H", 0.8333, 0.0, 0.2724], ["H", 0.6667, 0.1667, 0.2724], ["H", 0.8333, 0.5, 0.2724], ["H", 0.0, 0.8333, 0.2724], ["H", 0.0, 0.3333, 0.2724], ["O", 0.4092, 0.7152, 0.7891], ["O", 0.6799, 0.525, 0.9123], ["O", 0.3661, 0.8627, 0.7254], ["Ti", 0.8399, 0.9867, 0.6991], ["O", 0.078, 0.3445, 0.8632], ["O", 0.8403, 0.6792, 0.6722], ["N", 0.9451, 0.0561, 0.8299], ["O", 0.1575, 0.8158, 0.9633], ["N", 0.5933, 0.0515, 0.778], ["O", 0.8145, 0.8267, 0.907], ["Ti", 0.9714, 0.2435, 0.8265], ["Ti", 0.3198, 0.9726, 0.6955], ["O", 0.9922, 0.1718, 0.7194], ["N", 0.3173, 0.9422, 0.7873], ["Ti", 0.37, 0.9723, 0.8752], ["O", 0.6809, 0.5528, 0.838], ["La", 0.8336, 0.9608, 0.7756], ["Ti", 0.5405, 0.3595, 0.6974], ["O", 0.3475, 0.1654, 0.6741], ["N", 0.2148, 0.0292, 0.7261], ["O", 0.6542, 0.5203, 0.7303], ["O", 0.4742, 0.4808, 0.7887], ["Ti", 0.442, 0.7377, 0.8703], ["O", 0.6084, 0.7917, 0.8453], ["Ti", 0.1817, 0.1764, 0.7141], ["Ti", 0.585, 0.6276, 0.8207], ["N", 0.6908, 0.3523, 0.7888], ["O", 0.9973, 0.6581, 0.9102], ["N", 0.2785, 0.7284, 0.8475], ["Ti", 0.4678, 0.8556, 0.9302], ["N", 0.9869, 0.5009, 0.9595], ["O", 0.3259, 0.3743, 0.9051], ["Ti", 0.2599, 0.376, 0.8663], ["N", 0.4945, 0.683, 0.91], ["O", 0.3039, 0.1417, 0.9626], ["Ti", 0.5595, 0.3806, 0.7653], ["O", 0.379, 0.5451, 0.843], ["N", 0.5354, 0.9387, 0.8878], ["Ti", 0.0661, 0.3146, 0.7608], ["O", 0.5805, 0.2545, 0.7346], ["La", 0.7779, 0.9866, 0.8749], ["O", 0.4847, 0.6848, 0.7219], ["Ti", 0.3705, 0.525, 0.7003], ["O", 0.8064, 0.2065, 0.8454], ["Ti", 0.8361, 0.5011, 0.9341], ["O", 0.175, 0.8453, 0.6713], ["Ti", 0.1025, 0.0519, 0.8514], ["N", 0.3886, 0.2125, 0.7821], ["O", 0.8529, 0.1811, 0.6713], ["Ti", 0.5206, 0.8554, 0.6999], ["O", 0.8114, 0.3571, 0.9071], ["N", 0.2589, 0.2371, 0.839], ["La", 0.9914, 0.2852, 0.9263], ["O", 0.4902, 0.5079, 0.9606], ["O", 0.9694, 0.6708, 0.7341], ["Ti", 0.6828, 0.6923, 0.9307], ["O", 0.3498, 0.3472, 0.7213], ["O", 0.0507, 0.09, 0.8884], ["N", 0.4822, 0.9835, 0.6734], ["N", 0.9121, 0.3728, 0.7352], ["Ti", 0.249, 0.6108, 0.8114], ["La", 0.7263, 0.3677, 0.8585], ["Ti", 0.48, 0.1166, 0.8025], ["O", 0.1733, 0.4786, 0.7258], ["O", 0.6806, 0.3581, 0.9623], ["O", 0.3456, 0.093, 0.8986], ["O", 0.7256, 0.7274, 0.7924], ["O", 0.0059, 0.4874, 0.6719], ["O", 0.1849, 0.3586, 0.9619], ["Ti", 0.1581, 0.6629, 0.9381], ["O", 0.3574, 0.6698, 0.6719], ["La", 0.4765, 0.2917, 0.93], ["O", 0.1675, 0.3449, 0.6735], ["La", 0.0896, 0.9372, 0.9255], ["N", 0.1585, 0.4006, 0.7991], ["O", 0.6515, 0.8205, 0.9602], ["Ti", 0.9908, 0.3376, 0.6961], ["N", 0.493, 0.494, 0.6735], ["Ti", 0.8204, 0.6803, 0.714], ["O", 0.4972, 0.9947, 0.9604], ["O", 0.8271, 0.1643, 0.9614], ["La", 0.9156, 0.6696, 0.8019], ["Ti", 0.0594, 0.5664, 0.7405], ["O", 0.1067, 0.6126, 0.7813], ["O", 0.0029, 0.0204, 0.6722], ["Ti", 0.4262, 0.8783, 0.7677], ["Ti", 0.1072, 0.7063, 0.871], ["O", 0.8888, 0.2114, 0.7824], ["O", 0.0285, 0.9057, 0.7864], ["N", 0.6633, 0.3506, 0.6724], ["O", 0.6755, 0.8591, 0.671], ["O", 0.8216, 0.6687, 0.9607], ["N", 0.1355, 0.8867, 0.8599], ["N", 0.8463, 0.8578, 0.7253], ["N", 0.3306, 0.6791, 0.9599], ["Ti", 0.2063, 0.0311, 0.769], ["Ti", 0.7233, 0.2411, 0.7595], ["O", 0.6829, 0.9879, 0.7218], ["O", 0.9628, 0.5683, 0.8451], ["O", 0.9962, 0.0153, 0.9616], ["O", 0.4934, 0.1239, 0.8446], ["Ti", 0.342, 0.5306, 0.9344], ["Ti", 0.2927, 0.3176, 0.7983], ["N", 0.2837, 0.8082, 0.9073], ["O", 0.1846, 0.5217, 0.9126], ["N", 0.1457, 0.1905, 0.764]]}, "structure_after_r2scan": {"lattice_angstrom": [[9.228, 5.328, 0.0], [-9.228, 5.328, 0.0], [0.0, 0.0, 43.219]], "sites_fractional": [["Si", 0.0024, 0.4985, 0.6345], ["Si", 0.1684, 0.8328, 0.6335], ["Si", 0.0053, 0.0034, 0.6341], ["Si", 0.1698, 0.3352, 0.6339], ["Si", 0.3389, 0.6665, 0.634], ["Si", 0.3375, 0.1672, 0.634], ["Si", 0.5018, 0.4986, 0.6346], ["Si", 0.6698, 0.8352, 0.6327], ["Si", 0.5006, 0.9986, 0.6346], ["Si", 0.6689, 0.3348, 0.6344], ["Si", 0.836, 0.6674, 0.6344], ["Si", 0.8362, 0.1676, 0.6333], ["C", 0.1697, 0.666, 0.6206], ["C", 0.3348, 0.0003, 0.6194], ["C", 0.1712, 0.1689, 0.6201], ["C", 0.3354, 0.4999, 0.6194], ["C", 0.5026, 0.8337, 0.6192], ["C", 0.5015, 0.3329, 0.6191], ["C", 0.669, 0.6671, 0.6201], ["C", 0.8374, 0.0012, 0.6194], ["C", 0.6685, 0.1664, 0.6203], ["C", 0.8375, 0.5016, 0.6201], ["C", 0.0024, 0.8347, 0.62], ["C", 0.0026, 0.3335, 0.6192], ["Si", 0.167, 0.6662, 0.5762], ["Si", 0.3337, 0.0004, 0.5758], ["Si", 0.1678, 0.1673, 0.576], ["Si", 0.3336, 0.4997, 0.5759], ["Si", 0.5002, 0.8333, 0.5757], ["Si", 0.4998, 0.333, 0.5758], ["Si", 0.6668, 0.6663, 0.5761], ["Si", 0.8341, 0.0002, 0.5757], ["Si", 0.6666, 0.1664, 0.5762], ["Si", 0.8341, 0.5002, 0.5762], ["Si", 0.0002, 0.8335, 0.576], ["Si", 0.0004, 0.3335, 0.5757], ["C", 0.1667, 0.5, 0.5614], ["C", 0.3333, 0.8333, 0.5614], ["C", 0.1667, 1.0, 0.5614], ["C", 0.3333, 0.3333, 0.5614], ["C", 0.5, 0.6667, 0.5614], ["C", 0.5, 0.1667, 0.5614], ["C", 0.6667, 0.5, 0.5614], ["C", 0.8333, 0.8333, 0.5614], ["C", 0.6667, 1.0, 0.5614], ["C", 0.8333, 0.3333, 0.5614], ["C", 0.0, 0.6667, 0.5614], ["C", 0.0, 0.1667, 0.5614], ["Si", 0.1667, 0.5, 0.5176], ["Si", 0.3333, 0.8333, 0.5176], ["Si", 0.1667, 1.0, 0.5176], ["Si", 0.3333, 0.3333, 0.5176], ["Si", 0.5, 0.6667, 0.5176], ["Si", 0.5, 0.1667, 0.5176], ["Si", 0.6667, 0.5, 0.5176], ["Si", 0.8333, 0.8333, 0.5176], ["Si", 0.6667, 1.0, 0.5176], ["Si", 0.8333, 0.3333, 0.5176], ["Si", 0.0, 0.6667, 0.5176], ["Si", 0.0, 0.1667, 0.5176], ["C", 0.1667, 0.6667, 0.503], ["C", 0.3333, 0.0, 0.503], ["C", 0.1667, 0.1667, 0.503], ["C", 0.3333, 0.5, 0.503], ["C", 0.5, 0.8333, 0.503], ["C", 0.5, 0.3333, 0.503], ["C", 0.6667, 0.6667, 0.503], ["C", 0.8333, 0.0, 0.503], ["C", 0.6667, 0.1667, 0.503], ["C", 0.8333, 0.5, 0.503], ["C", 0.0, 0.8333, 0.503], ["C", 0.0, 0.3333, 0.503], ["Si", 0.1667, 0.6667, 0.4593], ["Si", 0.3333, 0.0, 0.4593], ["Si", 0.1667, 0.1667, 0.4593], ["Si", 0.3333, 0.5, 0.4593], ["Si", 0.5, 0.8333, 0.4593], ["Si", 0.5, 0.3333, 0.4593], ["Si", 0.6667, 0.6667, 0.4593], ["Si", 0.8333, 0.0, 0.4593], ["Si", 0.6667, 0.1667, 0.4593], ["Si", 0.8333, 0.5, 0.4593], ["Si", 0.0, 0.8333, 0.4593], ["Si", 0.0, 0.3333, 0.4593], ["C", 1.0, 0.5, 0.4449], ["C", 0.1667, 0.8333, 0.4449], ["C", 0.0, 0.0, 0.4449], ["C", 0.1667, 0.3333, 0.4449], ["C", 0.3333, 0.6667, 0.4449], ["C", 0.3333, 0.1667, 0.4449], ["C", 0.5, 0.5, 0.4449], ["C", 0.6667, 0.8333, 0.4449], ["C", 0.5, 1.0, 0.4449], ["C", 0.6667, 0.3333, 0.4449], ["C", 0.8333, 0.6667, 0.4449], ["C", 0.8333, 0.1667, 0.4449], ["Si", 1.0, 0.5, 0.401], ["Si", 0.1667, 0.8333, 0.401], ["Si", 0.0, 0.0, 0.401], ["Si", 0.1667, 0.3333, 0.401], ["Si", 0.3333, 0.6667, 0.401], ["Si", 0.3333, 0.1667, 0.401], ["Si", 0.5, 0.5, 0.401], ["Si", 0.6667, 0.8333, 0.401], ["Si", 0.5, 1.0, 0.401], ["Si", 0.6667, 0.3333, 0.401], ["Si", 0.8333, 0.6667, 0.401], ["Si", 0.8333, 0.1667, 0.401], ["C", 0.1667, 0.6667, 0.3865], ["C", 0.3333, 0.0, 0.3865], ["C", 0.1667, 0.1667, 0.3865], ["C", 0.3333, 0.5, 0.3865], ["C", 0.5, 0.8333, 0.3865], ["C", 0.5, 0.3333, 0.3865], ["C", 0.6667, 0.6667, 0.3865], ["C", 0.8333, 0.0, 0.3865], ["C", 0.6667, 0.1667, 0.3865], ["C", 0.8333, 0.5, 0.3865], ["C", 0.0, 0.8333, 0.3865], ["C", 0.0, 0.3333, 0.3865], ["H", 0.1667, 0.6667, 0.3617], ["H", 0.3333, 0.0, 0.3617], ["H", 0.1667, 0.1667, 0.3617], ["H", 0.3333, 0.5, 0.3617], ["H", 0.5, 0.8333, 0.3617], ["H", 0.5, 0.3333, 0.3617], ["H", 0.6667, 0.6667, 0.3617], ["H", 0.8333, 0.0, 0.3617], ["H", 0.6667, 0.1667, 0.3617], ["H", 0.8333, 0.5, 0.3617], ["H", 0.0, 0.8333, 0.3617], ["H", 0.0, 0.3333, 0.3617], ["Si", 0.9948, 0.4972, 0.0001], ["Si", 0.1624, 0.8292, 0.0016], ["Si", 0.996, 0.0024, 0.9993], ["Si", 0.1663, 0.3351, 0.0004], ["Si", 0.3316, 0.6687, 0.001], ["Si", 0.3233, 0.1591, 0.0003], ["Si", 0.4959, 0.4997, 1.0], ["Si", 0.6625, 0.8314, 0.9988], ["Si", 0.4977, 0.9984, 0.9991], ["Si", 0.667, 0.3356, 0.0005], ["Si", 0.8301, 0.6672, 0.9998], ["Si", 0.8288, 0.1637, 0.9993], ["C", 0.163, 0.6634, 0.0153], ["C", 0.3308, 0.9969, 0.0145], ["C", 0.1628, 0.1672, 0.0149], ["C", 0.3323, 0.5015, 0.0149], ["C", 0.499, 0.834, 0.0145], ["C", 0.4953, 0.3308, 0.0132], ["C", 0.6634, 0.6656, 0.014], ["C", 0.8281, 0.9974, 0.0141], ["C", 0.6633, 0.1664, 0.0138], ["C", 0.8315, 0.5018, 0.015], ["C", 0.9969, 0.8341, 0.0141], ["C", 0.997, 0.3314, 0.0141], ["Si", 0.1659, 0.6656, 0.0586], ["Si", 0.3333, 0.9994, 0.0582], ["Si", 0.1657, 0.1667, 0.0582], ["Si", 0.3333, 0.5003, 0.0584], ["Si", 0.5002, 0.8337, 0.0581], ["Si", 0.499, 0.3328, 0.0578], ["Si", 0.6662, 0.6666, 0.058], ["Si", 0.8322, 0.9992, 0.0578], ["Si", 0.6659, 0.1663, 0.0578], ["Si", 0.8333, 0.5006, 0.0584], ["Si", 0.9991, 0.8335, 0.058], ["Si", 0.9994, 0.3328, 0.0579], ["C", 0.1667, 0.5, 0.0727], ["C", 0.3333, 0.8333, 0.0727], ["C", 0.1667, 1.0, 0.0727], ["C", 0.3333, 0.3333, 0.0727], ["C", 0.5, 0.6667, 0.0727], ["C", 0.5, 0.1667, 0.0727], ["C", 0.6667, 0.5, 0.0727], ["C", 0.8333, 0.8333, 0.0727], ["C", 0.6667, 1.0, 0.0727], ["C", 0.8333, 0.3333, 0.0727], ["C", 0.0, 0.6667, 0.0727], ["C", 0.0, 0.1667, 0.0727], ["Si", 0.1667, 0.5, 0.1165], ["Si", 0.3333, 0.8333, 0.1165], ["Si", 0.1667, 1.0, 0.1165], ["Si", 0.3333, 0.3333, 0.1165], ["Si", 0.5, 0.6667, 0.1165], ["Si", 0.5, 0.1667, 0.1165], ["Si", 0.6667, 0.5, 0.1165], ["Si", 0.8333, 0.8333, 0.1165], ["Si", 0.6667, 1.0, 0.1165], ["Si", 0.8333, 0.3333, 0.1165], ["Si", 0.0, 0.6667, 0.1165], ["Si", 0.0, 0.1667, 0.1165], ["C", 0.1667, 0.6667, 0.1311], ["C", 0.3333, 0.0, 0.1311], ["C", 0.1667, 0.1667, 0.1311], ["C", 0.3333, 0.5, 0.1311], ["C", 0.5, 0.8333, 0.1311], ["C", 0.5, 0.3333, 0.1311], ["C", 0.6667, 0.6667, 0.1311], ["C", 0.8333, 0.0, 0.1311], ["C", 0.6667, 0.1667, 0.1311], ["C", 0.8333, 0.5, 0.1311], ["C", 0.0, 0.8333, 0.1311], ["C", 0.0, 0.3333, 0.1311], ["Si", 0.1667, 0.6667, 0.1748], ["Si", 0.3333, 0.0, 0.1748], ["Si", 0.1667, 0.1667, 0.1748], ["Si", 0.3333, 0.5, 0.1748], ["Si", 0.5, 0.8333, 0.1748], ["Si", 0.5, 0.3333, 0.1748], ["Si", 0.6667, 0.6667, 0.1748], ["Si", 0.8333, 0.0, 0.1748], ["Si", 0.6667, 0.1667, 0.1748], ["Si", 0.8333, 0.5, 0.1748], ["Si", 0.0, 0.8333, 0.1748], ["Si", 0.0, 0.3333, 0.1748], ["C", 1.0, 0.5, 0.1892], ["C", 0.1667, 0.8333, 0.1892], ["C", 0.0, 0.0, 0.1892], ["C", 0.1667, 0.3333, 0.1892], ["C", 0.3333, 0.6667, 0.1892], ["C", 0.3333, 0.1667, 0.1892], ["C", 0.5, 0.5, 0.1892], ["C", 0.6667, 0.8333, 0.1892], ["C", 0.5, 1.0, 0.1892], ["C", 0.6667, 0.3333, 0.1892], ["C", 0.8333, 0.6667, 0.1892], ["C", 0.8333, 0.1667, 0.1892], ["Si", 1.0, 0.5, 0.233], ["Si", 0.1667, 0.8333, 0.233], ["Si", 0.0, 0.0, 0.233], ["Si", 0.1667, 0.3333, 0.233], ["Si", 0.3333, 0.6667, 0.233], ["Si", 0.3333, 0.1667, 0.233], ["Si", 0.5, 0.5, 0.233], ["Si", 0.6667, 0.8333, 0.233], ["Si", 0.5, 1.0, 0.233], ["Si", 0.6667, 0.3333, 0.233], ["Si", 0.8333, 0.6667, 0.233], ["Si", 0.8333, 0.1667, 0.233], ["C", 0.1667, 0.6667, 0.2476], ["C", 0.3333, 0.0, 0.2476], ["C", 0.1667, 0.1667, 0.2476], ["C", 0.3333, 0.5, 0.2476], ["C", 0.5, 0.8333, 0.2476], ["C", 0.5, 0.3333, 0.2476], ["C", 0.6667, 0.6667, 0.2476], ["C", 0.8333, 0.0, 0.2476], ["C", 0.6667, 0.1667, 0.2476], ["C", 0.8333, 0.5, 0.2476], ["C", 0.0, 0.8333, 0.2476], ["C", 0.0, 0.3333, 0.2476], ["H", 0.1667, 0.6667, 0.2724], ["H", 0.3333, 0.0, 0.2724], ["H", 0.1667, 0.1667, 0.2724], ["H", 0.3333, 0.5, 0.2724], ["H", 0.5, 0.8333, 0.2724], ["H", 0.5, 0.3333, 0.2724], ["H", 0.6667, 0.6667, 0.2724], ["H", 0.8333, 0.0, 0.2724], ["H", 0.6667, 0.1667, 0.2724], ["H", 0.8333, 0.5, 0.2724], ["H", 0.0, 0.8333, 0.2724], ["H", 0.0, 0.3333, 0.2724], ["O", 0.4086, 0.7056, 0.7905], ["O", 0.6767, 0.5192, 0.9129], ["O", 0.363, 0.8515, 0.725], ["Ti", 0.8421, 0.9795, 0.6992], ["O", 0.0789, 0.3373, 0.8627], ["O", 0.8405, 0.6734, 0.6722], ["N", 0.9444, 0.045, 0.8302], ["O", 0.1555, 0.8109, 0.9639], ["N", 0.5924, 0.0377, 0.7775], ["O", 0.8133, 0.8214, 0.908], ["Ti", 0.9695, 0.2307, 0.8262], ["Ti", 0.3182, 0.9597, 0.6959], ["O", 0.0029, 0.164, 0.7189], ["N", 0.3162, 0.9274, 0.7878], ["Ti", 0.3669, 0.9626, 0.8754], ["O", 0.679, 0.5388, 0.8381], ["La", 0.8397, 0.9499, 0.7755], ["Ti", 0.5372, 0.3526, 0.6974], ["O", 0.3369, 0.1588, 0.6736], ["N", 0.2159, 0.0249, 0.7248], ["O", 0.6478, 0.509, 0.7305], ["O", 0.4742, 0.466, 0.7895], ["Ti", 0.4456, 0.7285, 0.8709], ["O", 0.6093, 0.7779, 0.8458], ["Ti", 0.1844, 0.161, 0.7056], ["Ti", 0.5839, 0.6143, 0.8207], ["N", 0.6882, 0.3351, 0.7882], ["O", 0.9964, 0.6516, 0.9101], ["N", 0.2737, 0.7069, 0.8491], ["Ti", 0.4683, 0.8466, 0.9313], ["N", 0.9845, 0.4981, 0.9599], ["O", 0.317, 0.3631, 0.9061], ["Ti", 0.2579, 0.363, 0.8667], ["N", 0.4901, 0.6713, 0.9107], ["O", 0.3058, 0.14, 0.9629], ["Ti", 0.557, 0.3657, 0.7652], ["O", 0.379, 0.5304, 0.8435], ["N", 0.5334, 0.9259, 0.8882], ["Ti", 0.0705, 0.3002, 0.7612], ["O", 0.5764, 0.242, 0.7345], ["La", 0.7775, 0.975, 0.8743], ["O", 0.4822, 0.6784, 0.7223], ["Ti", 0.3661, 0.5181, 0.7001], ["O", 0.8067, 0.1955, 0.8457], ["Ti", 0.8353, 0.4979, 0.9345], ["O", 0.1717, 0.8356, 0.6717], ["Ti", 0.1033, 0.0409, 0.8514], ["N", 0.388, 0.1991, 0.7822], ["O", 0.8519, 0.1724, 0.6717], ["Ti", 0.5228, 0.8478, 0.6994], ["O", 0.807, 0.3503, 0.9074], ["N", 0.2639, 0.224, 0.8401], ["La", 0.9877, 0.2789, 0.9266], ["O", 0.488, 0.5031, 0.9611], ["O", 0.9579, 0.652, 0.7358], ["Ti", 0.6792, 0.685, 0.9312], ["O", 0.3351, 0.3342, 0.72], ["O", 0.0538, 0.0824, 0.888], ["N", 0.4828, 0.9802, 0.6741], ["N", 0.912, 0.3588, 0.7349], ["Ti", 0.2469, 0.598, 0.8119], ["La", 0.724, 0.3555, 0.8588], ["Ti", 0.4794, 0.103, 0.8021], ["O", 0.1732, 0.4704, 0.7255], ["O", 0.679, 0.3545, 0.9626], ["O", 0.352, 0.0893, 0.8983], ["O", 0.7264, 0.7167, 0.7927], ["O", 0.005, 0.4802, 0.6727], ["O", 0.1807, 0.3535, 0.9624], ["Ti", 0.1583, 0.6586, 0.9386], ["O", 0.3583, 0.6652, 0.6721], ["La", 0.4766, 0.2876, 0.9303], ["O", 0.1685, 0.3392, 0.6728], ["La", 0.0901, 0.9308, 0.9262], ["N", 0.1603, 0.3896, 0.7994], ["O", 0.6475, 0.815, 0.9606], ["Ti", 0.9907, 0.3278, 0.6959], ["N", 0.4917, 0.488, 0.674], ["Ti", 0.8157, 0.6665, 0.7137], ["O", 0.4969, 0.9866, 0.9608], ["O", 0.8276, 0.1619, 0.962], ["La", 0.9116, 0.6527, 0.8002], ["Ti", 0.0574, 0.5538, 0.7399], ["O", 0.1045, 0.597, 0.7806], ["O", 0.0121, 0.0192, 0.6722], ["Ti", 0.4233, 0.8646, 0.7676], ["Ti", 0.1039, 0.6937, 0.871], ["O", 0.8905, 0.1997, 0.7823], ["O", 0.0309, 0.8894, 0.7863], ["N", 0.6597, 0.3424, 0.6732], ["O", 0.676, 0.853, 0.6711], ["O", 0.8201, 0.6638, 0.9611], ["N", 0.1396, 0.8785, 0.8608], ["N", 0.8475, 0.8472, 0.7244], ["N", 0.3285, 0.673, 0.9604], ["Ti", 0.2044, 0.0238, 0.7682], ["Ti", 0.7193, 0.2248, 0.7582], ["O", 0.6864, 0.9802, 0.7218], ["O", 0.9602, 0.559, 0.8449], ["O", 0.9964, 0.0093, 0.9619], ["O", 0.4945, 0.1081, 0.8441], ["Ti", 0.336, 0.5211, 0.9355], ["Ti", 0.2911, 0.3032, 0.7996], ["N", 0.2822, 0.8049, 0.9087], ["O", 0.18, 0.5156, 0.9137], ["N", 0.1393, 0.1709, 0.7691]]}, "definitions": "The barrier for holes is the channel's valence edge less the insulator's, and that for electrons is the insulator's conduction edge less the channel's. By our own rule, the glass's valence edge passes over one filled level for every 20 anions, which in oxides usually puts it 0.2 to 0.7 eV under the highest, and with nitrogen can put it further. Its conduction edge passes over up to as many empty levels that are spread over fewer than ten atoms.", "run_times": ["r²SCAN and HSE06 on the channel's crystal (8 atoms): 8 s on 16 vCPUs (Intel Xeon).", "melt, quench and vibrations of the glass with PET-MAD, 6 runs (106 atoms): 1,909 to 2,407 s each on 4 vCPUs (AMD EPYC).", "r²SCAN relaxation of the glass in the DFT code, 6 runs (106 atoms): 235 to 516 s each on 16 vCPUs (Intel Xeon).", "levels of the glass in the DFT code, once with HSE06 and twice with dielectric-dependent PBE0, 6 runs (106 atoms): 473 to 537 s each on 16 vCPUs (Intel Xeon).", "melt and quench of the insulator on the channel with PET-MAD, 10 runs (274 atoms): 665 to 1,667 s each on 16 vCPUs (AMD EPYC, Intel Xeon).", "r²SCAN relaxation of the stack in the DFT code, 10 runs (370 atoms): 268 to 507 s each on 16 vCPUs (Intel Xeon)."]}